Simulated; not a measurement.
{"formula": "CaTe", "space_group": "Fm-3m", "property": "infrared spectrum", "method": {"name": "r²SCAN+rVV10, from the harmonic vibrations at Γ and the Born charges, with the response to a field in r²SCAN", "program": "dft", "known_error": "In our tests of r²SCAN on 200 measured infrared and Raman lines of 41 crystals, half of the frequencies were within 1.6% and nine in ten within 7%, soft ones worst, but no intensity was compared with a measurement."}, "notes": ["By symmetry, the optical modes are T1u, seen in infrared spectra alone.", "The lines are at their harmonic, transverse frequencies. Stability away from Γ wasn't calculated. Intensities are areas, averaged over directions and for a mole of the formula as it's written. A relative one has the largest as 100. Only the main shares of the kinetic energy are given.", "The values leave out spin–orbit coupling.", "The remaining notes are on the crystal's structure and ground state.", "The gap in r²SCAN+rVV10 is typically 20 to 30% too narrow, by our tests.", "With spin–orbit coupling a gap in r²SCAN+rVV10 is usually too narrow, so it needn't be nearer the real one than the gap without."], "caution": "The crystal's structure or ground state is in some doubt; see the notes after the results.", "structure": {"cell": {"a": 6.348}, "sites": [["Ca", "4a", 0, 0, 0], ["Te", "4b", 0.5, 0.5, 0.5]], "relaxed_in": "r²SCAN+rVV10", "starting_structure": "a measured one from the Crystallography Open Database"}, "values": {"infrared_active_lines": 1, "strongest_line_cm-1": 163, "its_intensity_km_per_mol": 533, "total_intensity_km_per_mol": 533, "highest_polar_longitudinal_frequency_cm-1": 224, "lines": [{"frequency_cm-1": 163, "symmetry": "T1u", "relative_intensity": 100, "raman_active": false, "kinetic_energy": "Ca 76%, Te 24%"}]}, "ground_state": {"method": "r²SCAN+rVV10", "program": "dft", "energy_above_hull_meV_per_atom": 0, "magnetic_order": "none"}, "notes_on_the_results": {"notes": ["The Born charges, as means over directions and each element's atoms, are 2.36 for Ca and −2.36 for Te. A flat surface's strongest phonon polariton, at which the permittivity is −1, lies at 216 cm⁻¹.", "The remaining notes are on the crystal's structure and ground state.", "Learned potentials relaxed some other structures of this formula and put them higher, and DFT didn't calculate them, so one may still be lower."]}, "run_times": {"this_property": ["r²SCAN+rVV10 finite-difference Γ-point phonons with their ground state (2 atoms, 5×5×5 k-mesh): 16 s on 4 vCPUs (AMD EPYC).", "r²SCAN DFPT permittivity and Born charges with their ground state (2 atoms, 5×5×5 k-mesh, 6×6×6 k-mesh for the field's response in a reduced basis): 17 s on 4 vCPUs (AMD EPYC).", "Together these used 2.2 vCPU-minutes."]}}